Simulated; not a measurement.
{"subject": "GaN with Sn on 2.78% of the Ga sites (1.2×10²¹ cm⁻³)", "series": ["Dopants on 2.78% of the Ga sites of GaN (1.2×10²¹ cm⁻³)", "Sn on Ga in GaN"], "host": {"name": "GaN", "space_group": "P6_3mc", "conventional_vectors_ang": {"a": [1.592, 2.757, 0.0], "b": [1.592, -2.757, 0.0], "c": [0.0, 0.0, -5.184]}, "about": "Its lattice was relaxed beforehand in our DFT code, with r²SCAN.", "conduction_edge_at": "Γ", "valence_edge_at": "Γ"}, "cell": {"about": "One neutral dopant in a periodic cell with the undoped lattice, so the dopants form an ordered array, all of them substitutional, with no pairs, clusters or compensating defects. It doesn't show whether so much can be dissolved, or how much of it would be active in a real sample. In particular, one neutral dopant can't form a negative DX centre by taking another's electron.", "formula": "Ga35N36Sn", "nearest_dopants_apart_ang": 9.6, "vectors_ang": [[4.776, -8.272, 0.0], [-4.776, -8.272, 0.0], [0.0, 0.0, -10.369]]}, "structure": {"method": "r²SCAN in VASP 6.6.1 (our patched build), on a k-mesh of 3×3×3, through Γ, with our own optimiser. PBEsol first relaxed 6 starts with no symmetry in a cell of 72 atoms: the dopant on its site, with its neighbours moved out or in, with a bond broken in either of two ways, and shaken. r²SCAN then relaxed the lowest few there, each with the symmetry that it nearly had, and the best once more with no symmetry and a bond stretched. A form with less symmetry is taken only if it's lower by about 0.03 eV. In r²SCAN, a dopant whose valence differs from the replaced atom's began with a moment, and unless one is given lost it, or was lower without it. A hybrid's own relaxation, which wasn't run, might trap a carrier that this leaves free.", "site": "Ga site, beside 4 N", "point_group": "3m", "keeps_the_site's_symmetry": true, "dopant's_move_ang": 0.0, "bonds_ang": ["N 2.055", "N 2.055", "N 2.055", "N 2.071"], "the_replaced_atom's_bonds_ang": ["N 1.946", "N 1.946", "N 1.946", "N 1.954"], "atoms_near_the_dopant_ang": ["Sn 0.000 0.000 0.000", "N 0.000 1.937 -0.685", "N -1.678 -0.969 -0.685", "N 1.678 -0.969 -0.685", "N 0.000 0.000 2.071", "N 0.000 0.000 -3.216", "Ga -1.606 -2.791 0.005", "Ga 1.615 2.786 0.005", "Ga 1.606 -2.791 0.005", "Ga 3.220 0.005 0.005", "Ga -1.614 2.786 0.005", "Ga -3.220 0.005 0.005", "Ga 0.000 1.872 2.636", "Ga -1.622 -0.936 2.636", "Ga 1.622 -0.936 2.636", "Ga 0.000 1.864 -2.647", "Ga -1.614 -0.932 -2.647", "Ga 1.614 -0.932 -2.647", "N 0.000 -3.675 -0.641", "N 3.182 1.837 -0.641", "N -3.182 1.837 -0.641", "N -1.592 -2.756 1.954", "N 1.591 2.756 1.954", "N 1.592 -2.756 1.954", "N 3.182 -0.001 1.954", "N -1.591 2.756 1.954", "N -3.182 -0.001 1.954"]}, "lattice_strain": {"method": "r²SCAN in VASP 6.6.1 (our patched build): the doped cell's stress, less the undoped cell's and corrected for the plane waves' cutoff and the forces left on its atoms, over the host's stiffness. This is the strain that would free the cell, to first order, averaged over the dopant's orientations. It includes the free carriers' own effect. The bands below are at the undoped lattice, and the gap's further change is the undoped host's under this strain, in r²SCAN.", "known_error": "Against measured lattices, for 17 dopants in Si, Ge, diamond, GaAs, GaSb and two oxides, the median error in the strain over the dopants' density was 0.25 Å³, or 9%, with every sign right, which passed our check. In those oxides, Nb's in SrTiO₃ was 1% too large, and Sn's in In₂O₃ 37% too small. It has no layered host.", "mean_linear_strain_percent": 0.459, "by_axis_percent": {"across c": 0.421, "along c": 0.536}, "linear_strain_over_the_dopants'_density_ang3": 3.76, "gap's_further_change_eV": -0.099}, "bands": {"method": "Each method is a self-consistent run in VASP 6.6.1 (our patched build) on the structure above, with a Gaussian smearing of 0.08 eV and no spin–orbit coupling. Our own script unfolds its orbitals by projecting them on the host's Bloch states. A doped cell's band edge is where most of the weight of the host's edge state has gone, so the dopant's own states may lie in the gap beyond it. Where the dopant splits degenerate states, an edge or valley is the mean of those that fold onto one k-point of the cell. Changes are from the same cell with no dopant, and an edge's own shift is against the mean potential at the cores of the host's atoms beyond the dopant's neighbours. A share on an atom is that of the weight within all the atoms' spheres. Carriers count as free where over half of their orbital (or 35%, if that gives a whole number of them) lies on the host's few states nearest the edge, or nearly all on its nearest dozen, and the edge itself holds some. Two filled orbitals that share one such state evenly count as one. The plane waves reach 430 eV, with the PAW files Ga_d_GW, N_GW and Sn_d. The undoped host's Fermi surface for that many carriers comes from fine k-meshes of its primitive cell, in the same method, at 0 K, and gives the rigid bands' values. The unfolded band's shift and slope at one pair of k-points then give the values with the dopant, and those with the same carriers in a uniform background in its place. Those points lie away from the array's Bragg planes, on HSE06's surface for the nearest of 0.5, 1, 2 or 3 carriers in the cell. An ordered array also slows an orbital just by mixing in the host's states that it folds nearby, as a random alloy wouldn't. So the slope is divided by that which the same mixture of up to 14 of the nearest would have in the rigid bands. The Fermi level and the edges keep the array's repulsion between those states, except among nearly level ones, whose mean is taken. The optical mass is ne²/ε₀ωp², with ωp unscreened, so a measured plasma edge lies lower by about √ε∞. It has no enhancement by phonons. None of these functionals has the carriers' dynamical screening, which narrows a real doped crystal's gap, and only the hybrid has part of their exchange. The absorption edge is the lowest vertical transition that the carriers don't block, whether or not it's allowed, with no excitons or band tails. The band that holds no carriers is taken to shift as its edge does. The array folds host states near the conduction edge onto each other, and the dopant's self-consistent potential mixes them. The scattering potential is the root-mean-square matrix element between those that first become nearly level, about 1.21 eV from the edge and 0.61 Å⁻¹ apart, times the cell's volume. Where a second band is nearly level at the same wavevector, the mean includes the element with it too, which may be zero by symmetry. In the Born approximation the rate of scattering between them goes as its square. It isn't a mobility, and says nothing of scattering between other states. It's left out where the dopant mixes them strongly with further levels.", "known_error": "The masses missed our check against measured plasma energies: for 10 pairs of host and dopant, HSE06's median error was 32%, and the meta-GGAs' 19 to 34%. In HSE06, Mo in In₂O₃ got no mass, and counts as a miss. P in Ge was within 1%, Sn in In₂O₃ about 10% too light, C in GaAs 45% too heavy, and Nb in SrTiO₃ 65% too light. Two labs' masses for Al in ZnO themselves differ by a factor of 1.8. The rise of the absorption edge, or of the Fermi level over the valence edge, missed our check: for 10 donors in oxides and GaN, HSE06's was always above the measured one, by a median of 0.24 eV, or 82%, and the meta-GGAs' by 0.23 to 0.29 eV. It had the right order in 39 of the 41 pairs of one lab's samples that differ by over 0.05 eV. The gap's narrowing by carriers missed our check: for Si in β-Ga₂O₃ and Zn in GaAs, HSE06 gave only about 12% of that inferred from measurements, and the meta-GGAs about 5%. In our tests on F in ZnO and Al in Si, a cutoff of 620 eV with finer grids moved the meta-GGAs' change of gap, Fermi level and mass by at most 1%. For Al in 54 atoms of Si, a finer k-mesh moved HSE06's by 3%, 1% and under 1%. The array's shape matters. For 147 dopants in two shapes of cell, scaled to one concentration, r²SCAN's change of gap differed by a median of 0.012 eV (28% of it), and for one in ten by over 0.04 eV, or more than its own size. Between two shapes of cell, for 120 donors and acceptors in r²SCAN, the dopant's effect on the Fermi level differed by a median of 0.006 eV (2% of its depth), and for one in ten by over 0.04 eV (9%). Its effect on the mass differed by under 4% of the mass for nine in ten.", "HSE06, a screened hybrid": {"k_mesh": "2×2×2, shifted off Γ", "spin": "It was run without spin.", "outcome": "Each dopant gives 1 free electron to the host's conduction band, or 1.2×10²¹ cm⁻³.", "undoped_gap_eV": 3.199, "gap_change_eV": -0.231, "conduction_edge": {"shift_eV": -0.274, "weight_kept_percent": 97, "on_the_dopant_percent": 4.0}, "valence_edge": {"shift_eV": -0.042, "weight_kept_percent": 99, "on_the_dopant_percent": 0.4}, "free_electrons": {"with_the_dopant": {"fermi_level_above_the_conduction_edge_eV": 1.269, "fermi_level_above_the_valence_edge_eV": 4.236, "absorption_edge's_rise_eV": 1.233, "optical_mass_in_electron_masses": 0.466, "unscreened_plasma_energy_eV": 1.9}, "undoped_in_a_uniform_background": {"gap_change_eV": -0.132, "fermi_level_above_the_conduction_edge_eV": 1.37, "absorption_edge's_rise_eV": 1.433, "optical_mass_in_electron_masses": 0.436, "unscreened_plasma_energy_eV": 1.97}, "undoped_with_rigid_bands": {"fermi_level_above_the_conduction_edge_eV": 1.329, "absorption_edge's_rise_eV": 1.524, "optical_mass_in_electron_masses": 0.446, "optical_mass_by_axis": {"across c": 0.464, "along c": 0.412}, "unscreened_plasma_energy_eV": 1.94, "states_at_the_fermi_level_per_eV_cm3": 2e+21}}, "band_at_the_fermi_surface": {"slope_over_the_undoped_band's": 0.96, "with_only_the_seven_nearest_put_down_to_the_array": 0.93, "with_the_array's_own_slowing": 0.82, "weight_kept_percent": 78, "on_the_dopant_percent": 8.8, "mostly_in_its_shell": "s", "on_the_replaced_atom_when_undoped_percent": 1.0}, "scattering_potential_for_electrons_eV_ang3": 170.0}, "r²SCAN, a meta-GGA": {"k_mesh": "4×4×4, shifted off Γ", "spin": "It was run without spin.", "outcome": "Each dopant gives 1 free electron to the host's conduction band, or 1.2×10²¹ cm⁻³.", "undoped_gap_eV": 2.327, "gap_change_eV": -0.122, "conduction_edge": {"shift_eV": -0.165, "weight_kept_percent": 97, "on_the_dopant_percent": 3.5}, "valence_edge": {"shift_eV": -0.043, "weight_kept_percent": 98, "on_the_dopant_percent": 0.3}, "free_electrons": {"with_the_dopant": {"fermi_level_above_the_conduction_edge_eV": 1.256, "fermi_level_above_the_valence_edge_eV": 3.46, "absorption_edge's_rise_eV": 1.319, "optical_mass_in_electron_masses": 0.497, "unscreened_plasma_energy_eV": 1.84}, "undoped_in_a_uniform_background": {"gap_change_eV": -0.023, "fermi_level_above_the_conduction_edge_eV": 1.343, "absorption_edge's_rise_eV": 1.506, "optical_mass_in_electron_masses": 0.462, "unscreened_plasma_energy_eV": 1.91}, "undoped_with_rigid_bands": {"fermi_level_above_the_conduction_edge_eV": 1.338, "absorption_edge's_rise_eV": 1.524, "optical_mass_in_electron_masses": 0.462, "optical_mass_by_axis": {"across c": 0.482, "along c": 0.428}, "unscreened_plasma_energy_eV": 1.91, "states_at_the_fermi_level_per_eV_cm3": 2e+21}, "rigid_bands'_change_with_spin_orbit_coupling": {"fermi_level's_depth_eV": 0.0, "optical_mass_percent": 0}}, "band_at_the_fermi_surface": {"slope_over_the_undoped_band's": 0.93, "with_only_the_seven_nearest_put_down_to_the_array": 0.91, "with_the_array's_own_slowing": 0.81, "weight_kept_percent": 79, "on_the_dopant_percent": 8.2, "mostly_in_its_shell": "s", "on_the_replaced_atom_when_undoped_percent": 1.0}, "scattering_potential_for_electrons_eV_ang3": 140.0}, "TASK, a meta-GGA made for band gaps": {"k_mesh": "4×4×4, shifted off Γ", "spin": "It was run without spin.", "outcome": "Each dopant gives 1 free electron to the host's conduction band, or 1.2×10²¹ cm⁻³.", "undoped_gap_eV": 2.987, "gap_change_eV": -0.169, "conduction_edge": {"shift_eV": -0.214, "weight_kept_percent": 96, "on_the_dopant_percent": 4.1}, "valence_edge": {"shift_eV": -0.045, "weight_kept_percent": 99, "on_the_dopant_percent": 0.3}, "free_electrons": {"with_the_dopant": {"fermi_level_above_the_conduction_edge_eV": 1.207, "fermi_level_above_the_valence_edge_eV": 4.024, "absorption_edge's_rise_eV": 1.227, "optical_mass_in_electron_masses": 0.493, "unscreened_plasma_energy_eV": 1.85}, "undoped_in_a_uniform_background": {"gap_change_eV": -0.045, "fermi_level_above_the_conduction_edge_eV": 1.334, "absorption_edge's_rise_eV": 1.478, "optical_mass_in_electron_masses": 0.443, "unscreened_plasma_energy_eV": 1.95}, "undoped_with_rigid_bands": {"fermi_level_above_the_conduction_edge_eV": 1.325, "absorption_edge's_rise_eV": 1.514, "optical_mass_in_electron_masses": 0.444, "optical_mass_by_axis": {"across c": 0.465, "along c": 0.409}, "unscreened_plasma_energy_eV": 1.95, "states_at_the_fermi_level_per_eV_cm3": 2e+21}}, "band_at_the_fermi_surface": {"slope_over_the_undoped_band's": 0.9, "with_only_the_seven_nearest_put_down_to_the_array": 0.87, "with_the_array's_own_slowing": 0.74, "weight_kept_percent": 72, "on_the_dopant_percent": 10.0, "mostly_in_its_shell": "s", "on_the_replaced_atom_when_undoped_percent": 1.0}, "scattering_potential_for_electrons_eV_ang3": 180.0}, "LAK, a meta-GGA made for gaps and bonding": {"k_mesh": "4×4×4, shifted off Γ", "spin": "It was run without spin.", "outcome": "Each dopant gives 1 free electron to the host's conduction band, or 1.2×10²¹ cm⁻³.", "undoped_gap_eV": 2.704, "gap_change_eV": -0.128, "conduction_edge": {"shift_eV": -0.172, "weight_kept_percent": 97, "on_the_dopant_percent": 3.9}, "valence_edge": {"shift_eV": -0.044, "weight_kept_percent": 98, "on_the_dopant_percent": 0.3}, "free_electrons": {"with_the_dopant": {"fermi_level_above_the_conduction_edge_eV": 1.212, "fermi_level_above_the_valence_edge_eV": 3.789, "absorption_edge's_rise_eV": 1.269, "optical_mass_in_electron_masses": 0.495, "unscreened_plasma_energy_eV": 1.84}, "undoped_in_a_uniform_background": {"gap_change_eV": -0.022, "fermi_level_above_the_conduction_edge_eV": 1.304, "absorption_edge's_rise_eV": 1.466, "optical_mass_in_electron_masses": 0.459, "unscreened_plasma_energy_eV": 1.91}, "undoped_with_rigid_bands": {"fermi_level_above_the_conduction_edge_eV": 1.299, "absorption_edge's_rise_eV": 1.483, "optical_mass_in_electron_masses": 0.46, "optical_mass_by_axis": {"across c": 0.478, "along c": 0.427}, "unscreened_plasma_energy_eV": 1.91, "states_at_the_fermi_level_per_eV_cm3": 2e+21}}, "band_at_the_fermi_surface": {"slope_over_the_undoped_band's": 0.93, "with_only_the_seven_nearest_put_down_to_the_array": 0.91, "with_the_array's_own_slowing": 0.81, "weight_kept_percent": 79, "on_the_dopant_percent": 9.0, "mostly_in_its_shell": "s", "on_the_replaced_atom_when_undoped_percent": 1.0}, "scattering_potential_for_electrons_eV_ang3": 150.0}, "agreement": "The methods agree on the number of free carriers. At the undoped lattice the gap narrows in HSE06, r²SCAN, TASK and LAK. Against the rigid bands', the optical mass changes by no more than 8% in HSE06, r²SCAN and LAK, and rises in TASK. That difference may be due to the correction for the array, rather than to the functionals."}, "run_times": ["PBEsol relaxation of a doped cell in VASP, 6 runs (72 atoms): 179 to 361 s each on 8 vCPUs (AMD EPYC, Intel Xeon).", "r²SCAN relaxation of a doped cell in VASP, 3 runs (72 atoms): 1,122 to 5,317 s each on 32 vCPUs (AMD EPYC, Intel Xeon).", "r²SCAN bands of the doped cell in VASP (72 atoms): 1,080 s on 32 vCPUs (Intel Xeon).", "r²SCAN stress of the doped cell in VASP (72 atoms): 1,985 s on 16 vCPUs (AMD EPYC).", "r²SCAN stress of the undoped cell in VASP (72 atoms): 1,256 s on 16 vCPUs (AMD EPYC).", "r²SCAN bands of the undoped cell in VASP (72 atoms): 495 s on 32 vCPUs (AMD EPYC).", "r²SCAN bands of the undoped cell with carriers in a uniform background in VASP (72 atoms): 407 s on 32 vCPUs (Intel Xeon).", "TASK bands of the doped cell in VASP (72 atoms): 1,063 s on 32 vCPUs (AMD EPYC).", "TASK bands of the undoped cell in VASP (72 atoms): 586 s on 32 vCPUs (AMD EPYC).", "TASK bands of the undoped cell with carriers in a uniform background in VASP (72 atoms): 697 s on 32 vCPUs (AMD EPYC).", "LAK bands of the doped cell in VASP (72 atoms): 1,020 s on 32 vCPUs (AMD EPYC).", "LAK bands of the undoped cell in VASP (72 atoms): 437 s on 32 vCPUs (AMD EPYC).", "LAK bands of the undoped cell with carriers in a uniform background in VASP (72 atoms): 468 s on 32 vCPUs (AMD EPYC).", "HSE06 bands of the doped cell in VASP (72 atoms): 3,747 s on 32 vCPUs (Intel Xeon).", "HSE06 bands of the undoped cell in VASP (72 atoms): 3,300 s on 32 vCPUs (AMD EPYC).", "HSE06 bands of the undoped cell with carriers in a uniform background in VASP (72 atoms): 4,248 s on 32 vCPUs (AMD EPYC)."]}